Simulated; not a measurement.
{"material": "amorphous Ge₄₄Si₂₃Te₂₀Se₁₃", "nominal_atomic_percent": {"Ge": 44.0, "Se": 13.0, "Si": 23.0, "Te": 20.0}, "how_its_cells_were_made": "A learned potential (a NEP) cooled 6 melts of about 100 atoms (starting temperature 1200 K) at 0.7 K/ps, under 0.3 GPa, and another, PET-MAD, annealed them. VASP, in r²SCAN+rVV10 without spin, then relaxed each glass's atoms and volume at 0 K. The melts were cooled under a load, which was chosen to bring six trial glasses near their measured densities. So fast a quench leaves more disorder than a real glass has, and the composition may really crystallise or unmix.", "cell": "Number 1 of 6. One cell's values scatter about the glass's.", "atoms_in_the_cell": {"Ge": 44, "Se": 13, "Si": 23, "Te": 20}, "structure": {"method": "A learned potential's quench, last relaxed in r²SCAN+rVV10 by our DFT code.", "cubic_cell_side_angstrom": 13.753, "positions_angstrom": {"Ge": [[2.8, 1.35, 9.59], [1.42, 5.3, 10.87], [3.6, 4.43, 0.48], [7.18, 0.09, 13.23], [6.58, 1.28, 7.01], [1.69, 13.02, 10.31], [5.42, 6.18, 11.42], [1.14, 3.22, 9.55], [3.06, 9.21, 10.66], [2.81, 6.68, 6.96], [2.79, 0.49, 0.36], [2.79, 11.14, 9.08], [12.0, 11.9, 11.73], [4.08, 0.76, 7.52], [9.23, 9.91, 12.56], [2.1, 7.19, 9.46], [12.37, 0.13, 1.3], [12.36, 10.89, 4.01], [13.29, 7.15, 5.51], [8.27, 10.32, 9.08], [9.06, 5.98, 12.82], [8.53, 0.92, 1.45], [12.04, 13.73, 8.09], [1.97, 13.6, 6.29], [6.69, 8.51, 8.88], [12.41, 9.89, 10.24], [4.33, 2.47, 11.14], [3.54, 4.7, 11.87], [13.01, 13.58, 10.3], [7.99, 6.44, 8.66], [12.89, 5.31, 11.91], [5.45, 8.62, 11.01], [6.08, 5.05, 9.32], [6.44, 11.44, 6.27], [9.02, 6.92, 6.46], [9.71, 6.85, 10.41], [1.77, 12.48, 12.71], [13.61, 1.22, 6.69], [4.97, 12.25, 8.25], [0.08, 3.9, 0.43], [2.76, 8.28, 3.14], [8.46, 13.73, 11.0], [9.49, 0.42, 7.71], [11.91, 5.94, 9.65]], "Se": [[4.97, 1.37, 13.28], [4.58, 9.96, 3.7], [3.09, 12.8, 2.32], [10.29, 6.87, 1.0], [5.91, 4.4, 1.19], [8.97, 4.36, 2.79], [9.53, 3.59, 12.78], [12.75, 11.45, 7.44], [6.71, 11.95, 10.16], [12.64, 3.08, 3.67], [12.99, 6.98, 3.02], [4.86, 8.59, 7.29], [2.4, 6.55, 0.89]], "Si": [[10.15, 13.0, 0.97], [9.78, 12.21, 12.51], [11.07, 8.77, 13.75], [13.32, 12.25, 13.62], [2.05, 2.7, 1.18], [11.58, 4.28, 7.97], [6.69, 5.96, 13.45], [9.0, 3.19, 4.82], [9.82, 2.92, 1.21], [12.2, 1.1, 4.76], [1.67, 0.01, 3.87], [12.14, 2.52, 1.47], [0.73, 5.47, 2.17], [0.96, 5.2, 6.19], [13.15, 13.21, 3.45], [10.02, 9.25, 10.41], [5.92, 9.27, 5.36], [1.29, 11.35, 7.13], [1.83, 4.68, 4.12], [6.81, 9.61, 12.9], [13.72, 3.48, 7.46], [8.57, 13.68, 3.68], [9.88, 1.05, 5.28]], "Te": [[2.72, 10.11, 13.14], [1.14, 9.48, 5.28], [6.68, 2.61, 10.02], [12.98, 10.14, 1.39], [4.0, 4.44, 7.81], [13.04, 8.1, 12.29], [9.96, 2.79, 9.06], [6.17, 13.45, 4.57], [10.67, 5.01, 5.65], [9.0, 11.27, 6.78], [6.73, 3.66, 5.73], [7.56, 7.64, 4.38], [6.15, 11.67, 0.48], [13.49, 7.75, 8.49], [3.94, 6.11, 4.25], [11.01, 8.59, 6.14], [13.2, 2.18, 11.38], [6.19, 8.04, 1.01], [9.57, 11.43, 2.94], [2.9, 2.35, 3.65]]}}, "density": {"method": "The volume that VASP's r²SCAN+rVV10 gave after the learned potential's quench.", "known_error": "It was about 4% under the measured density in 32 chalcogenide glasses and films.", "g_per_cm3": 4.74}, "thermal_conductivity": {"method": "Calculated by the harmonic theory of Allen and Feldman, in r²SCAN+rVV10 without spin, by our plane-wave PAW DFT code. That relaxed the cell's atoms again at its volume, to 0.003 eV/Å, and found its force constants by perturbation theory, at 300 eV and Γ. They were interpolated to 4×4×4 wavevectors. The long-ranged forces of the Born charges are left out in this cell, where the filled and empty levels at that k-point, which may be a defect's, lie within 0.5 eV, and the levels there are smeared by 0.05 eV. A mode's diffusivity sums its couplings to the others by the heat flux, and we gave that sum's delta function a Gaussian's standard deviation of 0.5 meV, which is four spacings of the lower half of the modes. The modes have Bose–Einstein statistics, and the structure is frozen at every temperature. Anharmonicity, the long free paths of sound waves, any electrons' heat and a film's interfaces are left out.", "known_error": "It usually reads low, and it failed its check on changes. For about 35 chalcogenide glasses and films at room temperature, it gave a median of about 0.75 of the measured value, and 0.6 to 1.15 for eight in ten. Most bulk selenides read about 0.7, as did Ge₂Sb₂Te₅, the best-measured film, while one laboratory's films and two Te-rich glasses mostly read high. It followed the changes among bulk Ge–Ga–Se glasses, but among like tellurides it did worse than assuming none. Other temperatures are unchecked, and many such glasses soften or crystallise below 600 K.", "at_300_k_w_per_m_k": 0.221, "along_x_y_and_z_at_300_k_w_per_m_k": [0.213, 0.237, 0.213], "by_temperature_w_per_m_k": {"100 K": 0.195, "150 K": 0.21, "200 K": 0.216, "250 K": 0.219, "300 K": 0.221, "400 K": 0.223, "500 K": 0.224, "600 K": 0.225}}, "run_times": ["r²SCAN+rVV10 relaxation, perturbation theory and Allen–Feldman sums in our DFT code (100 atoms): 940 s on 16 vCPUs (AMD EPYC)."]}